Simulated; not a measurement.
{"formula": "Na3MnV2Se6", "space_group": "C2/m", "property": "Bader charges", "method": {"name": "r²SCAN, with Bader's analysis of the density", "program": "our DFT code", "known_error": "In our tests on over 100 crystals, our DFT code's and VASP's mean charges of an element differed by 0.01 e in the median, and by about 0.3 e at most, in perchlorates, where our DFT code's match a calculation with all the electrons."}, "notes": ["A Bader charge is not an oxidation state: in a salt it's usually smaller, and in an alloy it also counts how the atoms share the space.", "Our own script averages the atoms' charges, and gives any maximum of the density on a bond between two like atoms of a non-metal or metalloid to those atoms.", "Electrons between the atoms, as in an electride, count as an atom's unless the density has a maximum there.", "The remaining notes are on the crystal's structure and ground state.", "Without a U, r²SCAN can turn an insulating sulfide or selenide with moments into a metal, as r²SCAN did GaV₄S₈ in our tests, though most such metals had no gap in HSE06 either.", "r²SCAN can give a metal moments that are too large, or that the real one lacks, and can choose the wrong order."], "structure": {"cell": {"a": 6.672, "b": 11.12, "c": 7.137, "beta": 108.03}, "sites": [["Na", "2a", 0, 0, 0], ["Na", "4g", 0, 0.3281, 0], ["Mn", "2d", 0, 0.5, 0.5], ["V", "4h", 0, 0.1533, 0.5], ["Se", "4i", 0.2385, 0, 0.7197], ["Se", "8j", 0.2281, 0.334, 0.6996]], "relaxed_in": "r²SCAN", "starting_structure": "a calculated one from the Alexandria database"}, "values": {"mean_charges_e": {"Na": 0.85, "Mn": 1.22, "V": 1.4, "Se": -1.1}, "mean_basin_volumes_Å3": {"Na": 9.3, "Mn": 11.1, "V": 11.1, "Se": 31.8}}, "ground_state": {"method": "r²SCAN", "program": "our DFT code", "energy_above_hull_meV_per_atom": 1, "magnetic_order": "ferromagnetic"}, "run_times": {"this_property": ["Our DFT code, r²SCAN single point with Bader charges (12 atoms, 8×8×8 k-mesh, spin-polarised): 93 s on 16 vCPUs (Intel Xeon)."]}}